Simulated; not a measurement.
{"formula": "Nb12NiIn3", "space_group": "Pmmm", "property": "electric field gradients and quadrupole couplings", "method": {"name": "r²SCAN", "program": "our DFT code", "known_error": "In our tests on 74 crystals, none a known magnet or with a U, 83 quadrupole couplings lay typically 10% from the measured ones, but small ones can be far off, and in four salts with nearly degenerate d orbitals Fe's Mössbauer splittings were mostly 1.6 to 3 times too large."}, "notes": ["The gradients are for atoms at rest. Vzz is the tensor's principal value of largest size. A coupling is the size of eQVzz/h, for the isotope's tabulated quadrupole moment Q (Stone, IAEA, INDC(NDS)-0833, 2021). A site's number counts its element's sites in the structure's order.", "Spin–orbit coupling is left out, which can move the gradients at and beside In. In our tests it moved some heavy elements' by next to nothing, and Bi's in Bi₂Se₃ by over half.", "The gradient at Ni is less sure than the known error says. In our repeats of gradients over 0.3 × 10²¹ V/m² that passed our other checks, our DFT code's and VASP's sizes differed by over a quarter at 17 of 48 sites of Ni and 12 of 44 of Ir, against 4% of all others.", "The gradients are those of the magnetic state, whose order, uneven filling of the orbitals or slight distortion can give a site a gradient or an asymmetry that the structure's symmetry forbids. Where it makes a site's atoms differ, the largest is given. An NQR line leaves out the hyperfine field of that order, which would split it."], "caution": "Some of these results are doubtful; see the notes after them.", "values": {"sites": {"Nb1": {"Vzz_1e21_V_per_m2": 7.87, "asymmetry": 0.44, "isotope": "93Nb", "quadrupole_coupling_size_MHz": 60.9, "highest_NQR_line_MHz": 9.99}, "Nb2": {"Vzz_1e21_V_per_m2": 11.9, "asymmetry": 0.07, "isotope": "93Nb", "quadrupole_coupling_size_MHz": 92.4, "highest_NQR_line_MHz": 15.4}, "Nb3": {"Vzz_1e21_V_per_m2": 14.5, "asymmetry": 0.12, "isotope": "93Nb", "quadrupole_coupling_size_MHz": 112, "highest_NQR_line_MHz": 18.7}, "Nb4": {"Vzz_1e21_V_per_m2": 3.17, "asymmetry": 0.0, "isotope": "93Nb", "quadrupole_coupling_size_MHz": 24.6, "highest_NQR_line_MHz": 4.09}, "Nb5": {"Vzz_1e21_V_per_m2": 10.0, "asymmetry": 0.05, "isotope": "93Nb", "quadrupole_coupling_size_MHz": 77.8, "highest_NQR_line_MHz": 13.0}, "Ni": {"Vzz_1e21_V_per_m2": 0.54, "asymmetry": 0.76, "isotope": "61Ni", "quadrupole_coupling_size_MHz": 2.11, "highest_NQR_line_MHz": 1.15}, "In1": {"Vzz_1e21_V_per_m2": 2.62, "asymmetry": 0.82, "Vzz_axis": "along c", "isotope": "115In", "quadrupole_coupling_size_MHz": 48.9, "highest_NQR_line_MHz": 7.69}, "In2": {"Vzz_1e21_V_per_m2": -0.39, "asymmetry": 0.89, "Vzz_axis": "along a", "isotope": "115In", "quadrupole_coupling_size_MHz": 7.37, "highest_NQR_line_MHz": 1.14}}}, "structure": {"cell": {"a": 5.241, "b": 5.241, "c": 10.546}, "sites": [["Nb", "2m", 0, 0.26, 0], ["Nb", "2n", 0, 0.2431, 0.5], ["Nb", "2s", 0.5, 0, 0.1157], ["Nb", "2s", 0.5, 0, 0.3696], ["Nb", "4x", 0.2562, 0.5, 0.2389], ["Ni", "1f", 0.5, 0.5, 0], ["In", "1h", 0.5, 0.5, 0.5], ["In", "2q", 0, 0, 0.2499]], "relaxed_in": "r²SCAN", "starting_structure": "a guess, made by putting other elements into a known structure and scaling its cell"}, "ground_state": {"method": "r²SCAN", "program": "our DFT code", "energy_above_hull_meV_per_atom": 55, "magnetic_order": "antiferromagnetic", "kind_of_order_is_decided_in_this_method": false}, "notes_on_the_results": {"notes": ["By Löwdin's projections, In1's p orbital along the axis of Vzz holds 0.84 electrons, and the two across it 0.85 each on average; In2's p orbital along the axis of Vzz holds 0.85 electrons, and the two across it 0.85 each on average. These counts move charge from anions to cations, so they compare only between sites with like neighbours, and to about 0.03 electron. In our tests an imbalance of under 0.2 electron followed the gradient poorly.", "At Nb1, Nb2, Nb3, Nb4, Nb5 and Ni, a coarser mesh of k-points may change the gradient by up to a quarter, or by 0.04 × 10²¹ V/m² where it is small.", "Where the asymmetry is near 1, Vzz's sign and axis say little.", "The remaining notes are on the crystal's structure and ground state.", "The magnetic order is undecided, since the lowest states are too close to rank with confidence. DFT often gives a metal weak moments that the real one lacks, so this one's may not be real."]}, "run_times": {"this_property": ["Our DFT code, r²SCAN single point with electric field gradients, 2 runs (32 atoms, spin-polarised): 87 s (98 k-points) and 3.5 min (196 k-points) on 16 vCPUs.", "Our DFT code, r²SCAN single point (32 atoms, 160 k-points, spin-polarised): 1.9 min on 16 vCPUs (AMD EPYC).", "Together these used 1.8 vCPU-hours."]}}